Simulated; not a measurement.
{"formula": "Ca2Au5Sn", "space_group": "I4mm", "property": "plasma frequency and Fermi velocity", "method": {"name": "r²SCAN", "program": "The DFT code and BoltzTraP2 26.3.1", "known_error": "In our tests on 28 metals, its plasma frequencies missed the measured ones by 13% in the median and were mostly too high, most of all in the magnets Fe and FeSn, at 1.7 and 2.6 times the measured."}, "notes": ["BoltzTraP2 interpolated the bands from 1800 irreducible k-points. The sums over the Fermi surface are at 300 K, without spin–orbit coupling. The plasma frequency is Drude's, unscreened. All electrons are taken to have one mean free path λ, which isn't calculated. Correlations that make electrons heavier are left out."], "caution": "The crystal's structure or ground state is in some doubt; see the notes after the results.", "structure": {"cell": {"a": 6.634, "c": 8.2}, "sites": [["Ca", "4b", 0, 0.5, 0], ["Au", "2a", 0, 0, -0.0027], ["Au", "8c", 0.2141, 0.2141, 0.7458], ["Sn", "2a", 0, 0, 0.3298]], "relaxed_in": "r²SCAN", "starting_structure": "a calculated one from the Alexandria database"}, "values": {"plasma_frequency_eV": 5.15, "rms_fermi_velocity_1e5_m_per_s": 7.49, "resistivity_times_mean_free_path_1e-16_ohm_m2": 15.1, "lowest_plasma_frequency_eV": 4.08, "highest_plasma_frequency_eV": 5.61, "resistivity_times_mean_free_path_along_best_axis_1e-16_ohm_m2": 13.1, "resistivity_times_mean_free_path_along_worst_axis_1e-16_ohm_m2": 21.4}, "ground_state": {"method": "r²SCAN", "program": "dft", "energy_above_hull_meV_per_atom": 120, "magnetic_order": "none"}, "notes_on_the_results": {"notes": ["The plasma frequency is 5.61 eV in the ab plane and 4.08 along c, with a root mean square of 5.15. On their own k-mesh, these sums have 0.41 states per eV and atom at the Fermi level.", "The resistivity times λ is 13.1 × 10⁻¹⁶ Ω m² in the ab plane and 21.4 along c, with a harmonic mean of 15.1.", "The remaining notes are on the crystal's structure and ground state.", "The crystal's relaxation moved far from the starting structure."]}, "run_times": {"this_property": ["r²SCAN single point with band energies, 2 runs (8 atoms, 7×7×7 k-mesh): 34 s (bands at 50 k-points) and 51 s (bands at 114 k-points) on 4 vCPUs (Intel Xeon).", "r²SCAN single point with band energies, 8 runs (8 atoms, 7×7×7 k-mesh): from 19 s to 70 s (both of those: bands at 900 k-points) on 16 vCPUs, summing to 5.3 min.", "BoltzTraP2, band interpolation and Boltzmann transport, 5 runs (8 atoms, 6 bands): from 9 s (50 irreducible k-points) to 34 s (1,800 irreducible k-points) on 4 vCPUs (AMD EPYC), summing to 80 s.", "Together these used 96 vCPU-minutes."]}}